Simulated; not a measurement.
{"formula": "Y2Zn6Sn3", "space_group": "P-62m", "property": "plasma frequency and Fermi velocity", "method": {"name": "r²SCAN", "program": "The DFT code and BoltzTraP2 26.3.1", "known_error": "In our tests on 28 metals, its plasma frequencies missed the measured ones by 13% in the median and were mostly too high, most of all in the magnets Fe and FeSn, at 1.7 and 2.6 times the measured."}, "notes": ["BoltzTraP2 interpolated the bands from 228 irreducible k-points. The sums over the Fermi surface are at 300 K, without spin–orbit coupling. The plasma frequency is Drude's, unscreened. All electrons are taken to have one mean free path λ, which isn't calculated. Correlations that make electrons heavier are left out.", "The remaining notes are on the crystal's structure and ground state.", "r²SCAN puts grey tin, the reference for Sn, about 0.1 eV per atom too far below white tin, the metal (against the real difference in Mehl et al., arXiv:2010.07168). So a metal's formation energy can be about 0.1 eV too high for each Sn atom, as our fit to measured intermetallics also finds, with a wide scatter. That changes its energy above the hull only where elemental Sn is a competing phase."], "values": {"plasma_frequency_eV": 2.57, "rms_fermi_velocity_1e5_m_per_s": 5.16, "resistivity_times_mean_free_path_1e-16_ohm_m2": 39.3, "lowest_plasma_frequency_eV": 2.47, "highest_plasma_frequency_eV": 2.77, "resistivity_times_mean_free_path_along_best_axis_1e-16_ohm_m2": 33.6, "resistivity_times_mean_free_path_along_worst_axis_1e-16_ohm_m2": 43.0}, "structure": {"cell": {"a": 7.893, "c": 4.171}, "sites": [["Y", "2c", "1/3", "2/3", 0], ["Zn", "3f", 0.1823, 0, 0], ["Zn", "3g", 0.7296, 0, 0.5], ["Sn", "3g", 0.3933, 0, 0.5]], "relaxed_in": "r²SCAN", "starting_structure": "a calculated one from the Alexandria database"}, "ground_state": {"method": "r²SCAN", "program": "dft", "energy_above_hull_meV_per_atom": 107, "magnetic_order": "none"}, "notes_on_the_results": {"notes": ["The plasma frequency is 2.47 eV in the ab plane and 2.77 along c, with a root mean square of 2.57. On their own k-mesh, these sums have 0.19 states per eV and atom at the Fermi level.", "The resistivity times λ is 43.0 × 10⁻¹⁶ Ω m² in the ab plane and 33.6 along c, with a harmonic mean of 39.3."]}, "run_times": {"this_property": ["r²SCAN single point with band energies (11 atoms, 250 k-points, bands at 42 k-points): 31 s on 4 vCPUs (Intel Xeon).", "r²SCAN single point with band energies, 4 runs (11 atoms, 250 k-points): from 14 s (bands at 108 k-points) to 33 s (bands at 320 k-points) on 16 vCPUs (Intel Xeon), summing to 91 s.", "BoltzTraP2, band interpolation and Boltzmann transport, 3 runs (11 atoms): from 4 s (3 bands, 42 irreducible k-points) to 5 s (5 bands, 108 irreducible k-points) on 4 vCPUs (AMD EPYC), summing to 13 s.", "Together these used 27 vCPU-minutes."]}}